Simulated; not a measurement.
{"formula": "Cs2BaU2O7", "space_group": "I4/mmm", "property": "orbital make-up of the electronic states", "method": {"name": "r²SCAN+U (U = 1 eV on uranium), with Löwdin's projections of the states", "program": "dft", "known_error": "We haven't tested it with a U on an f shell, and without a U another choice of orbitals often changes a share by 10 to 60% of itself, and typically moves a centre by 0.1 eV, or by 0.3 for an early metal's d and 0.7 for a metal's p."}, "notes": ["The DFT code projects the states on free atoms' orbitals, made orthogonal by Löwdin's method, and our own script averages over energy, so counts and shares are approximate.", "A shell's centre is the mean energy of the middle 80% of its filled states, over all its element's atoms, and its marks are the means around their 10% and 90% points. Its count includes its share of the bonds, so a formally empty shell has one too.", "What a shell has below the lowest energy that is counted, as in the 2s bands of N, O and F, is left out, so its count can be short.", "Energies are from the valence-band top, and states are counted down to −12 eV, or −17 for Cs 5p and Ba 5p. A shell may have gaps between its marks, so its centre is a mean and needn't be a level. Weight in a distant band can pull a mark far out, and the centre too.", "The U lowers the filled states of the shell that it acts on and raises the empty ones, so these figures depend on its size.", "In reality the 5f states of U are much changed by spin–orbit coupling and by correlation, which are left out, so their figures are only a rough guide.", "The shares of the highest filled and the lowest empty state are means over any states that are degenerate with them. Those within 0.3 eV can differ, since a flatter band nearby can outweigh that state.", "The rest of the states lies in shells that aren't named, such as most elements' outer s, or in no orbital, as between the atoms. Most metals' empty p shells aren't projected on, so their neighbours' counts and shares take in part of that weight.", "The empty d shell of Ba is projected on for the shares, and not for the counts.", "The empty d shell of Cs isn't projected on, so the other atoms' shares take in part of that weight.", "The d shells of Ba and U are wide enough to take in part of the neighbours' states, so their weight in the filled states can be too high.", "These states are calculated without spin–orbit coupling, which would split Ba 5p and Cs 5p.", "The remaining notes are on the crystal's structure and ground state.", "The ground state's moments on uranium are the spins alone, without the orbital moments that spin–orbit coupling brings. The real moments on uranium, and their order, may be quite different, or they may vanish.", "In our tests on UO₂, CeO₂ and CeF₃, the gap in r²SCAN+U was about 1 to 3 eV too narrow (against the measured gaps in Chen and Kaltsoyannis, J. Phys. Chem. C 126, 11426, 2022; Lukens et al., Chemical Science, 2023; and Itoh et al., Journal of Luminescence, 2009).", "With spin–orbit coupling a gap in r²SCAN+U is usually too narrow, so it needn't be nearer the real one than the gap without.", "r²SCAN+U can choose the wrong magnetic order, or give one to a crystal that really has none."], "caution": "The crystal's structure or ground state is in some doubt; see the notes after the results.", "values": {"filled_shells": {"Cs 5p": {"electrons_per_atom": 5.9, "centre_eV": -8.17, "lower_mark_eV": -8.6, "upper_mark_eV": -7.6}, "Ba 5p": {"electrons_per_atom": 5.9, "centre_eV": -12.07, "lower_mark_eV": -12.2, "upper_mark_eV": -11.4}, "U 6d": {"electrons_per_atom": 1.6, "centre_eV": -3.77, "lower_mark_eV": -5.4, "upper_mark_eV": -2.7}, "U 5f": {"electrons_per_atom": 2.6, "centre_eV": -1.52, "lower_mark_eV": -3.3, "upper_mark_eV": 0.0}, "O 2p": {"electrons_per_atom": 4.8, "centre_eV": -2.76, "lower_mark_eV": -4.3, "upper_mark_eV": -1.5}}, "shares_within_0.3_eV_of_the_valence_band_top_percent": {"U 5f": 99, "the rest": 1}, "shares_within_0.3_eV_of_the_conduction_band_bottom_percent": {"U 5f": 89, "O 2p": 4, "U 6d": 3, "Ba 5d": 1, "the rest": 3}, "shares_of_the_highest_filled_state_percent": {"U 5f": 99, "O 2p": 1, "the rest": 1}, "shares_of_the_lowest_empty_state_percent": {"U 5f": 91, "Ba 5d": 3, "O 2p": 3, "the rest": 3}}, "structure": {"cell": {"a": 4.405, "c": 23.786}, "sites": [["Cs", "4e", 0, 0, 0.1928], ["Ba", "2a", 0, 0, 0], ["U", "4e", 0, 0, 0.4082], ["O", "2b", 0, 0, 0.5], ["O", "4e", 0, 0, 0.3249], ["O", "8g", 0, 0.5, 0.0829]], "relaxed_in": "r²SCAN+U (U = 1 eV on uranium)", "starting_structure": "a calculated one from the Alexandria database"}, "ground_state": {"method": "r²SCAN+U", "program": "dft", "energy_above_hull_meV_per_atom": 0, "magnetic_order": "antiferromagnetic"}, "notes_on_the_results": {"notes": ["The highest energy at which Cs 5p holds most of the states is −7.81 eV, and the next band begins 2.85 eV above that. The highest energy at which Ba 5p holds most of the states is −11.86 eV, and the next band begins 3.05 eV above that.", "The remaining notes are on the crystal's structure and ground state.", "The electrons with a U may settle in several states, and this is the lowest that a search found in this cell."]}, "run_times": {"this_property": ["r²SCAN+U single point with density of states, 2 runs (24 atoms, 4×4×4 k-mesh, 9×9×9 k-mesh for the density of states, spin-polarised): 47 to 76 s each on 16 vCPUs (AMD EPYC).", "Of these, the runs added for the analysis of the shells (methods run: r²SCAN+U) used 20 vCPU-minutes.", "Of these, the runs added for the analysis of the band edges (methods run: r²SCAN+U) used 13 vCPU-minutes.", "A calculation may also rest on runs that weren't added for it."]}}